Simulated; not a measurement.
{"material": "amorphous Ba₀.₆Hf₀.₄O₁.₄ on GaN", "family": "amorphous insulators on GaN and silicon carbide", "design": {"channel": "GaN", "host": "Ba", "guest": "Hf", "share": 0.4, "nitrogen": 0}, "what": "one cell of amorphous Ba₀.₆Hf₀.₄O₁.₄", "formula": "Ba24Hf16O56", "method": "Quenched from the melt with the learned potential PET-MAD, which also gave the vibrations, and relaxed with its cell in r²SCAN (our DFT code). The gap with vibrations is from one snapshot, so its difference from the gap at rest is noisy. A gap is at Γ. It passes over one filled level for every 20 anions, and up to as many empty ones that are spread over fewer than ten atoms. The optical permittivity is from r²SCAN in VASP.", "check_against_measurements": {"summary": "Barriers for holes were compared with 18 photoemission values from three groups, mostly of simple oxides on GaN. A change of insulator within one group's values was 0.63 eV off, against 1.03 eV for predicting no change, but among the metal oxides alone it was hardly better than predicting no change. Barriers for electrons failed the same check (1.6 eV off, no better than no change), and oxynitrides, the interface's own dipole and the other properties are unchecked.", "properties": {"barrier for holes": {"bar": "missed, with an error in a change of 0.63 eV, where 0.5 was allowed and predicting no change gives 1.03", "least_change_taken_as_resolved": "0.65 eV"}}, "failed": {"barrier for electrons": "an error in a change of 1.63 eV, against a bar of 0.50 and 1.60 for predicting no change"}}, "known_limit": "Against 12 measured cases on GaN and SiC, ten of this method's conduction edges were within about 0.8 eV, as often high as low. MgO's was about 3 eV too low, and that of an oxide of Al and Ti 1.5 eV too high. So a change in the barrier for electrons between insulators was no better than predicting none.", "caveats": ["By our own rule, a cell is partly crystallised if its cations' strongest Bragg peak is over half a perfect crystal's. Glassy ones have 0.15 to 0.4 of it, and some lie between.", "The hybrid's gaps of these glasses can miss those of real films by about 2 eV either way. Silica's is 9.9 eV against a measured 8.9 (Afanas'ev and Stesmans, 2000), and MgO's barriers on GaN are 2.3 eV for holes and 0.1 for electrons, against a measured 1.2 and 2.8 (Supardan and colleagues, 2019)."], "quench_ps": 13.8, "partly_crystallised": false, "density_g_cm3": 6.186, "optical_permittivity_zz": 3.342, "gap_ev": {"r2scan": 3.343, "hse06": 4.245, "dielectric_dependent_pbe0": 5.38, "dielectric_dependent_pbe0_with_vibrations": 5.243}, "cations": {"Ba": {"anions_around": 5.917, "median_bond_angstrom": 2.744}, "Hf": {"anions_around": 5.125, "median_bond_angstrom": 2.03}}, "largest_force_left_ev_angstrom": 0.034, "structure_from_learned_potential": {"lattice_angstrom": [[12.431, 0.0, 0.0], [0.0, 12.431, 0.0], [0.0, 0.0, 12.431]], "sites_fractional": [["O", 0.367, 0.8867, 0.0824], ["O", 0.4494, 0.621, 0.7318], ["Ba", 0.9597, 0.4979, 0.4422], ["Ba", 0.4603, 0.3736, 0.1814], ["O", 0.4728, 0.0221, 0.9436], ["Hf", 0.5579, 0.6912, 0.8187], ["Hf", 0.8238, 0.4167, 0.6803], ["O", 0.2078, 0.3334, 0.8588], ["Ba", 0.5293, 0.4853, 0.5931], ["Ba", 0.5375, 0.8555, 0.5591], ["O", 0.827, 0.8814, 0.2393], ["Hf", 0.2015, 0.3559, 0.0169], ["O", 0.2932, 0.7431, 0.9012], ["Ba", 0.9523, 0.8723, 0.8923], ["Hf", 0.9492, 0.9853, 0.2642], ["O", 0.2212, 0.3791, 0.1934], ["Ba", 0.2642, 0.3559, 0.3903], ["O", 0.4932, 0.678, 0.4587], ["O", 0.3405, 0.5704, 0.2699], ["O", 0.6038, 0.5322, 0.2173], ["Hf", 0.0196, 0.6202, 0.7642], ["O", 0.8376, 0.4335, 0.1096], ["Hf", 0.3476, 0.6357, 0.4174], ["Ba", 0.214, 0.081, 0.0778], ["Hf", 0.1582, 0.0161, 0.743], ["O", 0.8126, 0.5504, 0.5857], ["Ba", 0.7129, 0.2108, 0.3823], ["O", 0.087, 0.2476, 0.0424], ["O", 0.2898, 0.0484, 0.2724], ["O", 0.0813, 0.3145, 0.4232], ["Hf", 0.4343, 0.088, 0.3103], ["O", 0.4887, 0.0143, 0.4367], ["Ba", 0.0165, 0.1664, 0.5174], ["Ba", 0.2743, 0.7124, 0.6745], ["Hf", 0.2011, 0.5412, 0.1851], ["Hf", 0.7411, 0.8512, 0.1104], ["O", 0.6883, 0.9756, 0.0331], ["Ba", 0.4599, 0.6651, 0.099], ["O", 0.5263, 0.0671, 0.1793], ["O", 0.8159, 0.7539, 0.0165], ["Hf", 0.6574, 0.2484, 0.7751], ["Ba", 0.9615, 0.2453, 0.8619], ["Ba", 0.2097, 0.8566, 0.2597], ["Ba", 0.4124, 0.1628, 0.5799], ["O", 0.2508, 0.7555, 0.442], ["O", 0.7514, 0.145, 0.8513], ["O", 0.5631, 0.2953, 0.8942], ["O", 0.5957, 0.818, 0.164], ["O", 0.1299, 0.8755, 0.6811], ["O", 0.8236, 0.5844, 0.2875], ["O", 0.56, 0.1328, 0.713], ["O", 0.9421, 0.322, 0.6404], ["O", 0.175, 0.567, 0.8064], ["O", 0.3966, 0.3445, 0.6728], ["Ba", 0.6683, 0.1883, 0.0467], ["Ba", 0.1896, 0.4002, 0.6709], ["O", 0.4366, 0.2378, 0.3602], ["O", 0.9011, 0.1286, 0.3108], ["Hf", 0.5137, 0.9432, 0.0776], ["O", 0.2048, 0.1293, 0.6426], ["O", 0.0422, 0.9764, 0.1397], ["O", 0.022, 0.056, 0.8052], ["O", 0.3369, 0.2681, 0.0351], ["Hf", 0.7686, 0.6918, 0.6591], ["Hf", 0.1896, 0.6319, 0.959], ["O", 0.0446, 0.6972, 0.9135], ["O", 0.2558, 0.0002, 0.871], ["O", 0.921, 0.5051, 0.7905], ["O", 0.3157, 0.5208, 0.5159], ["O", 0.7798, 0.3564, 0.8242], ["O", 0.5222, 0.8129, 0.9379], ["O", 0.1849, 0.6918, 0.116], ["O", 0.8183, 0.3681, 0.3553], ["O", 0.0389, 0.9306, 0.377], ["O", 0.7388, 0.7694, 0.5264], ["Ba", 0.4184, 0.4526, 0.8607], ["Ba", 0.0257, 0.7949, 0.5278], ["O", 0.6578, 0.7934, 0.7335], ["O", 0.1046, 0.4998, 0.0462], ["O", 0.6539, 0.3038, 0.2147], ["Ba", 0.6384, 0.9753, 0.8202], ["O", 0.0712, 0.6118, 0.6145], ["Ba", 0.6752, 0.7011, 0.3437], ["Ba", 0.9517, 0.6281, 0.1326], ["Hf", 0.7431, 0.4484, 0.2351], ["Ba", 0.9953, 0.3085, 0.2216], ["O", 0.6742, 0.5881, 0.7493], ["O", 0.0848, 0.5541, 0.2866], ["O", 0.5583, 0.5878, 0.9402], ["O", 0.3065, 0.5198, 0.0245], ["Ba", 0.7553, 0.5225, 0.9392], ["O", 0.4202, 0.8684, 0.7418], ["O", 0.6867, 0.335, 0.633], ["Hf", 0.3726, 0.8824, 0.8918], ["Ba", 0.3783, 0.1881, 0.8519], ["O", 0.9081, 0.742, 0.7253]]}, "structure_after_r2scan": {"lattice_angstrom": [[12.404, 0.017, -0.424], [0.017, 12.361, -0.298], [-0.424, -0.298, 12.36]], "sites_fractional": [["O", 0.3756, 0.8989, 0.0813], ["O", 0.4406, 0.619, 0.7181], ["Ba", 0.9655, 0.5049, 0.4389], ["Ba", 0.4537, 0.3855, 0.1883], ["O", 0.4821, 0.0282, 0.9516], ["Hf", 0.5491, 0.7003, 0.8072], ["Hf", 0.8218, 0.3984, 0.6633], ["O", 0.2025, 0.3237, 0.8688], ["Ba", 0.5277, 0.4797, 0.5924], ["Ba", 0.52, 0.8647, 0.5549], ["O", 0.8387, 0.8461, 0.2201], ["Hf", 0.2011, 0.3566, 0.0275], ["O", 0.3007, 0.7401, 0.912], ["Ba", 0.9499, 0.8676, 0.9026], ["Hf", 0.9465, 0.9687, 0.25], ["O", 0.2232, 0.3924, 0.2049], ["Ba", 0.2689, 0.3732, 0.4112], ["O", 0.5372, 0.6603, 0.4634], ["O", 0.3584, 0.5849, 0.2633], ["O", 0.6174, 0.5355, 0.19], ["Hf", 0.0208, 0.6114, 0.7581], ["O", 0.8131, 0.375, 0.098], ["Hf", 0.3859, 0.6495, 0.413], ["Ba", 0.204, 0.075, 0.0712], ["Hf", 0.1475, 0.0183, 0.7533], ["O", 0.797, 0.5364, 0.5813], ["Ba", 0.7084, 0.2239, 0.4011], ["O", 0.0852, 0.2498, 0.0496], ["O", 0.2863, 0.0625, 0.2726], ["O", 0.0849, 0.3187, 0.4308], ["Hf", 0.4341, 0.106, 0.3137], ["O", 0.4899, 0.0297, 0.4376], ["Ba", 0.0191, 0.1518, 0.4933], ["Ba", 0.2632, 0.7082, 0.6615], ["Hf", 0.2044, 0.5537, 0.1938], ["Hf", 0.7306, 0.8325, 0.0957], ["O", 0.6995, 0.9756, 0.0453], ["Ba", 0.4578, 0.6726, 0.0926], ["O", 0.5334, 0.0829, 0.1939], ["O", 0.8009, 0.7316, 0.9992], ["Hf", 0.654, 0.2513, 0.7758], ["Ba", 0.9503, 0.2461, 0.8757], ["Ba", 0.2205, 0.8649, 0.2747], ["Ba", 0.3937, 0.1616, 0.5844], ["O", 0.3305, 0.7917, 0.4506], ["O", 0.7497, 0.1529, 0.8583], ["O", 0.5674, 0.3161, 0.8899], ["O", 0.5972, 0.8244, 0.1742], ["O", 0.1131, 0.8794, 0.6834], ["O", 0.8411, 0.5733, 0.2694], ["O", 0.547, 0.1331, 0.7231], ["O", 0.92, 0.2856, 0.6159], ["O", 0.1784, 0.5651, 0.8023], ["O", 0.3642, 0.3463, 0.6525], ["Ba", 0.6807, 0.1983, 0.0601], ["Ba", 0.1488, 0.3652, 0.6801], ["O", 0.4381, 0.2543, 0.3755], ["O", 0.9001, 0.1156, 0.2923], ["Hf", 0.5231, 0.9563, 0.0898], ["O", 0.1818, 0.1311, 0.6534], ["O", 0.0387, 0.9552, 0.13], ["O", 0.0261, 0.0514, 0.8386], ["O", 0.331, 0.2609, 0.0514], ["Hf", 0.7596, 0.6861, 0.655], ["Hf", 0.1929, 0.6317, 0.9618], ["O", 0.0454, 0.6909, 0.9133], ["O", 0.2669, 0.9985, 0.867], ["O", 0.9574, 0.4692, 0.7552], ["O", 0.3281, 0.5519, 0.5073], ["O", 0.7809, 0.3643, 0.8107], ["O", 0.5379, 0.8206, 0.9491], ["O", 0.1968, 0.701, 0.1184], ["O", 0.8266, 0.367, 0.3529], ["O", 0.0383, 0.9277, 0.373], ["O", 0.7753, 0.7694, 0.5241], ["Ba", 0.3949, 0.4647, 0.8414], ["Ba", 0.9831, 0.8054, 0.5329], ["O", 0.6519, 0.7964, 0.7171], ["O", 0.1032, 0.5074, 0.0534], ["O", 0.64, 0.3094, 0.2318], ["Ba", 0.6381, 0.9769, 0.8278], ["O", 0.062, 0.6284, 0.6085], ["Ba", 0.6945, 0.6983, 0.3376], ["Ba", 0.9608, 0.6525, 0.1344], ["Hf", 0.7458, 0.4372, 0.2262], ["Ba", 0.995, 0.2994, 0.2251], ["O", 0.6641, 0.5924, 0.7483], ["O", 0.1024, 0.5892, 0.3002], ["O", 0.5404, 0.5972, 0.9264], ["O", 0.3038, 0.5136, 0.0245], ["Ba", 0.7233, 0.5138, 0.9444], ["O", 0.4327, 0.8461, 0.7547], ["O", 0.6759, 0.3166, 0.6213], ["Hf", 0.3797, 0.8801, 0.9008], ["Ba", 0.3836, 0.191, 0.8665], ["O", 0.8974, 0.7261, 0.7356]]}, "run_times": ["r²SCAN and HSE06 on the channel's crystal in our DFT code (4 atoms): 11 s on 16 vCPUs (Intel Xeon).", "melt, quench and vibrations of the glass with PET-MAD, 6 runs (96 atoms): 1,616 to 1,726 s each on 4 vCPUs (AMD EPYC).", "r²SCAN relaxation of the glass in our DFT code, 6 runs (96 atoms): 256 to 1,363 s each on 16 vCPUs (AMD EPYC, Intel Xeon).", "levels of the glass in our DFT code, once with HSE06 and twice with dielectric-dependent PBE0, 6 runs (96 atoms): 517 to 951 s each on 16 vCPUs (AMD EPYC).", "melt and quench of the insulator on the channel with PET-MAD, 10 runs (273 atoms): 573 to 1,420 s each on 16 vCPUs (AMD EPYC, Intel Xeon).", "r²SCAN relaxation of the stack in our DFT code, 10 runs (363 atoms): 571 to 1,676 s each on 16 vCPUs (AMD EPYC, Intel Xeon)."]}